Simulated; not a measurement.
{"formula": "C14H4O6", "space_group": "P2_1/c", "property": "effective masses", "method": {"name": "r²SCAN+rVV10 without spin–orbit coupling or phonons, as the bare bands' conductivity masses, averaged over each edge's carriers at 300 K", "program": "The DFT code and BoltzTraP2 26.3.1"}, "notes": ["A carrier's mass is the harmonic mean over directions.", "The distance to the next band is the least at one k-point, among the states within 0.1 eV of the edge.", "Values are capped at 50 mₑ. A heavier mass is only rough, and the interpolation's noise can make it far too light.", "Coordinates of k are in the reciprocal axes of the conventional cell."], "caution": "Some of these results are doubtful; see the notes after them.", "values": {"electron_mass_mₑ": 1.5, "electron_masses_by_direction_mₑ": {"along b": 0.81, "along a": 1.3, "normal to the ab plane": "over 50"}, "electron_density_of_states_mass_mₑ": 3.6, "effective_density_of_conduction_states_at_300_K_per_cm3": 1.7e+20, "conduction_bottom_at": "zone-boundary point k = (0, 0.5, 0)", "distance_to_the_next_conduction_band_eV": 0.0, "hole_mass_mₑ": 3.3, "hole_masses_by_direction_mₑ": {"along b": 1.9, "at 4° from c": 3.1, "at 4° from the normal to the bc plane": 12}, "hole_density_of_states_mass_mₑ": 5.5, "effective_density_of_valence_states_at_300_K_per_cm3": 3.3e+20, "valence_top_at": "near k = (0, 0.4, 0)", "distance_to_the_next_valence_band_eV": 0.0}, "structure": {"cell": {"a": 7.824, "b": 5.224, "c": 12.257, "beta": 107.52}, "sites": [["C", "4e", 0.0078, 0.103, 0.4643], ["C", "4e", 0.1328, 0.5807, 0.6868], ["C", "4e", 0.1486, 0.7035, 0.1142], ["C", "4e", 0.1793, 0.2024, 0.4739], ["C", "4e", 0.1963, 0.0877, 0.8983], ["C", "4e", 0.3153, 0.6009, 0.1231], ["C", "4e", 0.3306, 0.1037, 0.553], ["H", "4e", 0.4337, 0.6793, 0.1844], ["H", "4e", 0.4602, 0.1877, 0.5609], ["O", "4e", 0.0377, -0.0108, 0.8251], ["O", "4e", 0.2551, 0.0268, 0.2547], ["O", "4e", 0.3329, -0.0102, 0.895]], "relaxed_in": "r²SCAN+rVV10", "starting_structure": "a measured one from the Crystallography Open Database"}, "ground_state": {"method": "r²SCAN+rVV10", "program": "dft", "energy_above_hull_meV_per_atom": 211, "magnetic_order": "none"}, "notes_on_the_results": {"notes": ["Electrons, whose edge lies at the zone-boundary point k = (0, 0.5, 0): 0.81 mₑ along b, 1.31 along a and 1200 normal to the ab plane, with a harmonic mean of 1.50. Their density-of-states mass, with all bands and valleys, is 3.60 mₑ. Two bands meet at the edge, to within 5 meV.", "A check of the slopes at some points suggests that the interpolation makes the holes about 11% too heavy.", "The remaining notes are on the crystal's structure and ground state.", "Its volume ends 5% smaller than in the measured structure from which it began. The calculation leaves out thermal and zero-point expansion.", "In our tests on crystals of molecules, so narrow a gap in r²SCAN+rVV10 was typically 25 to 40% narrower than HSE06's, which may itself be too narrow."], "on_the_method": {"known_error": "We have no test on crystals of molecules or on bands as narrow as its holes', whose masses depend strongly on the functional, and whose real carriers often hop as small polarons."}}, "run_times": {"this_property": ["r²SCAN+rVV10 single point with band energies, 6 runs (48 atoms, 18 k-points): from 13 s (bands at 39 k-points) to 63 s (bands at 320 k-points) on 16 vCPUs (AMD EPYC), summing to 3.6 min.", "BoltzTraP2, band interpolation and Boltzmann transport (48 atoms, 6 bands, 602 irreducible k-points): 21 s on 4 vCPUs (AMD EPYC).", "Together these used 60 vCPU-minutes."]}}